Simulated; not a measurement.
{"formula": "Cs2Rb3Br5", "space_group": "C2/m", "property": "point defect", "of": {"defect": "Br vacancy", "site": ["Br", "2d", 0, 0.5, 0.5]}, "method": {"name": "DD-RSH-CAM supercell at one k-point, with the atoms held where r²SCAN+rVV10 left them after a search in PBEsol, and corrected for its size", "program": "VASP 6.6.1, with our DFT code for the band gap and the permittivities, and pydefect 0.10.1 for the correction", "known_error": "Seven anion vacancies' levels were 0.2 eV from measured ones on average."}, "notes": ["Charges from +1 to −1 were calculated, in a supercell of 50 atoms whose images lie 12.7 Å apart. There, at one mean-value k-point, away from Γ, VASP relaxed nine defect structures with PBEsol, and then, with r²SCAN+rVV10, the best at each charge that the defect held. A relaxation stops, often at its first step in the second functional, once it is predicted to gain under 4 meV more in the first or 8 meV in the second, and that gain is counted. One that runs out of steps may have up to 50 meV left. The size correction (after Kumagai and Oba) uses a static permittivity of 4.7 to 5.9 by axis. Of three sites it is on the one that is lowest at a charge of +1, by 0.45 and 0.70 eV in PBEsol. Its other charges were started only there, and on another site its levels may differ.", "Only the nearest neighbours are listed, so longer bonds may be left out.", "The remaining notes are on the crystal's structure and ground state.", "The gap of a halide in r²SCAN+rVV10 is typically 25 to 35% too narrow, by our tests."], "structure": {"cell": {"a": 17.857, "b": 4.737, "c": 12.73, "beta": 126.7}, "sites": [["Cs", "4i", 0.17, 0, 0.7689], ["Rb", "2a", 0, 0, 0], ["Rb", "4i", 0.3864, 0, 0.6265], ["Br", "2d", 0, 0.5, 0.5], ["Br", "4i", 0.2076, 0, 0.3034], ["Br", "4i", 0.4027, 0, 0.0834]], "relaxed_in": "r²SCAN+rVV10", "starting_structure": "a calculated one from the Alexandria database"}, "values": {"host_band_gap_eV": 7.41, "stable_charges": [1, 0, -1], "transition_levels": [{"charges": "+1/0", "above_valence_band_eV": 6.37, "below_conduction_band_eV": 1.05}, {"charges": "0/-1", "above_valence_band_eV": 6.99, "below_conduction_band_eV": 0.43}]}, "ground_state": {"method": "r²SCAN+rVV10", "program": "our DFT code", "energy_above_hull_meV_per_atom": 54, "magnetic_order": "none"}, "notes_on_the_results": {"notes": ["VASP then ran DD-RSH-CAM on three of the defect's structures and on the perfect cell, with the atoms held. Those are the states that were stable in r²SCAN or might become so, and the hybrid hasn't tested any other charge. The valence-band top is the perfect cell's highest level, moved by r²SCAN's step from its k-point to the true top, and the gap of 7.4 eV is DD-RSH-CAM's by our DFT code. DD-RSH-CAM's share of exact exchange falls from 100% at short range to 40% at long range, which is the inverse of the crystal's electronic permittivity, and is half way between at 0.4 Å.", "As the Fermi level rises through the gap, the defect's charge goes from +1 to 0, then −1. (+1/0) lies 6.37 eV above the valence-band top and 1.05 eV below the conduction-band bottom. (0/−1) lies 6.99 eV above the valence-band top and 0.43 eV below the conduction-band bottom.", "Counting from the valence-band top, the study from r²SCAN+rVV10's energies, in HSE06's gap of 5.2 eV, has (+1/0) at 4.62 eV. That puts (+1/0) 0.58 eV below HSE06's conduction-band bottom.", "At a charge of +1, one Br atom nearby moves 2.2 Å, to lie between two empty sites, and then has 2 Cs at 3.43 Å and 4 Rb at 3.57 to 3.68 Å, while one other Br atom moves 2.2 Å towards the site. At a charge of 0, with one unpaired electron and 60% of the atoms' spin on two Rb, its 2 nearest Rb (at first 3.26 Å away) move about 0.3 Å inwards, and its 4 nearest Cs (at first 3.76 Å away) move about 0.15 Å outwards. At a charge of −1, its 2 nearest Rb (at first 3.26 Å away) move about 0.35 Å inwards, and its 4 nearest Cs (at first 3.76 Å away) move about 0.15 Å outwards."]}, "run_times": {"this_property": ["Our DFT code, r²SCAN DFPT permittivity and Born charges with their ground state (10 atoms, 24 k-points, further k-points of its own for the field's response): 17 s on 16 vCPUs (Intel Xeon).", "Our DFT code, RPA@r²SCAN dielectric matrix at one q-point with its ground state (10 atoms, 3 k-points, 1,801 empty bands, 150 eV screening cutoff): 1.7 min on 16 vCPUs (Intel Xeon).", "Our DFT code, DD-RSH-CAM single point (10 atoms, 24 k-points): 90 s on 16 vCPUs (Intel Xeon).", "Our DFT code, r²SCAN single point, 2 runs (10 atoms): 9 s (24 k-points) and 19 s (108 k-points) on 4 vCPUs (Intel Xeon).", "Our DFT code, r²SCAN single point with band energies (10 atoms, 24 k-points, bands at 74 k-points): 11 s on 16 vCPUs (Intel Xeon).", "Our DFT code, r²SCAN single point with band energies, 2 runs (10 atoms): 12 s (24 k-points, bands at 5 k-points) and 12 s (54 k-points, bands at 4 k-points) on 4 vCPUs (Intel Xeon).", "Our DFT code, HSE06 single point (10 atoms, 24 k-points): 62 s on 16 vCPUs (Intel Xeon).", "Our DFT code, r²SCAN DFPT Γ-point phonons, permittivity and Born charges with their ground state (10 atoms, 24 k-points, further k-points of its own for the field's response): 27 s on 16 vCPUs (Intel Xeon).", "pydefect, finite-size charge corrections, 10 runs: 2 to 3 s each on 4 vCPUs (AMD EPYC), summing to 22 s.", "Its runs, timed or not, include those on the perfect crystal, and the semilocal search for the defect's structures."]}}